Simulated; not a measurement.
{"formula": "Sr2InAlO5", "space_group": "Cmc2_1", "property": "refractive index and optical absorption", "method": {"name": "r²SCAN by independent particles, moved to HSE06's gap, without excitons, local fields, phonons or spin–orbit coupling", "program": "dft", "known_error": "In our tests on 54 crystals with direct gaps over 1.2 eV, it missed the refractive index measured below the gap by 3% on average, while Abbe numbers were about a quarter too high, and absorption near the edge was often only half the measured."}, "notes": ["The remaining notes are on the crystal's structure and ground state.", "The gap in r²SCAN is typically 20 to 30% too narrow, by our tests."], "values": {"refractive_index_at_long_wavelengths": 1.84, "electronic_permittivity": 3.37, "refractive_index_at_589_nm": 1.87, "refractive_index_at_589_nm_by_polarisation": {"along a": 1.88, "along b": 1.86, "along c": 1.85}, "birefringence_at_long_wavelengths": 0.033, "birefringence_at_589_nm": 0.034, "abbe_number": 40, "onset_of_direct_absorption_at_1_per_μm_eV": 4.51, "onset_above_band_gap_eV": 0.08, "onset_of_direct_absorption_at_10_per_μm_eV": 5.5, "direct_absorption_at_589_nm_per_μm": 0, "efficiency_of_an_ideal_solar_cell_0.5_μm_thick_by_direct_absorption_percent": 0.0}, "structure": {"cell": {"a": 3.3, "b": 14.096, "c": 10.668}, "sites": [["Sr", "4a", 0, 0.1026, 0], ["Sr", "4a", 0, 0.137, 0.3526], ["In", "4a", 0, 0.2121, 0.6424], ["Al", "4a", 0, 0.4506, 0.2368], ["O", "4a", 0, 0.043, 0.6626], ["O", "4a", 0, 0.287, 0.0092], ["O", "4a", 0, 0.3243, 0.2738], ["O", "4a", 0, 0.3596, 0.6702], ["O", "4a", 0, 0.4971, 0.8843]], "relaxed_in": "r²SCAN", "starting_structure": "a calculated one from the Alexandria database"}, "ground_state": {"method": "r²SCAN", "program": "dft", "energy_above_hull_meV_per_atom": 66, "magnetic_order": "none"}, "notes_on_the_results": {"notes": ["Every transition is moved up by 0.97 eV, which makes the least direct gap 4.43 eV, as in HSE06. That is also its band gap.", "The transition across r²SCAN's least direct gap, at Γ, is allowed: its Kane energy 2|p|²/m is 1.02 eV, as a mean over polarisations (3.1 along a, 0.00 along b and 0.00 along c). Another strong transition lies only 0.08 eV higher, and isn't counted.", "Some polarisation reaches 1 per μm at 4.46 eV, and at 4.57 eV all of them do, a spread of 0.11 eV. By axis, it is first reached at 4.46 eV along a, 4.53 eV along b and 4.57 eV along c.", "Up to 11 eV, the mean ε₂, smoothed by 0.1 eV, has peaks of 2.3 at 7.4 eV and 4.1 at 9.9 eV.", "The onsets share the error of HSE06's gap. In our tests on crystals other than halides to which it gave 4 to 6 eV, HSE06 missed 14 measured band gaps by 0.4 eV on average, nearly always too narrow, and 28 edges of absorption by as much, either way."]}, "run_times": {"this_property": ["HSE06 single point with band energies (18 atoms, 24 k-points, bands at 6 k-points): 38 s on 16 vCPUs (AMD EPYC).", "r²SCAN single point with independent-particle optics, 2 runs (18 atoms, 80 k-points): 35 s (1 k-point for the optics, 49 empty bands) and 8.2 min (74 empty bands, k·p interpolation between the k-points) on 4 vCPUs (AMD EPYC).", "Together these used 45 vCPU-minutes."]}}